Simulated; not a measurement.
{"formula": "LaTi2Ir2", "space_group": "I4/mmm", "property": "optical response and colour of a metal", "method": {"name": "r²SCAN", "program": "dft", "known_error": "In our tests on 21 metals, its reflectance near 633 nm missed the measured one by 4 percentage points in the median, but by 19 to 28 in copper, TiN and AuAl₂, and in an earlier test by 38 in VN."}, "notes": ["The spectrum is that of independent particles, without local fields or spin–orbit coupling. The free electrons' damping isn't calculated, but taken as 0.1 eV. The transitions between bands are smeared by 0.1 eV, and their lifetimes, which would smooth peaks and dips, are left out.", "A reflectance is a flat surface's at normal incidence, and the colour is that of its mirror reflection in daylight. They and ε are means over polarisations. The film is free-standing and has that mean ε, and the sunlight is AM1.5G. The sphere is far smaller than the wavelength, and a value for a range is a mean over photon energy. The dip is the lowest clear local minimum from 390 to 750 nm, and its place is only rough.", "r²SCAN misplaces the f levels of La, so the transitions from or to them are unreliable.", "The lowest plasmon is taken as the first energy at which ε₁ rises through zero with an ε₂ under 2, or under 5 if that zero is sharp. The strongest peak of energy loss can lie far higher. Over 8 eV ε₁ often grazes zero, so the plasmon can be many eV wide, and another zero could have counted. Its energy hasn't been tested against measurement."], "structure": {"cell": {"a": 4.302, "c": 10.825}, "sites": [["La", "2a", 0, 0, 0], ["Ti", "4d", 0, 0.5, 0.25], ["Ir", "4e", 0, 0, 0.376]], "relaxed_in": "r²SCAN", "starting_structure": "a calculated one from the Open Quantum Materials Database"}, "values": {"unscreened_plasma_energy_of_free_electrons_eV": 3.43, "least_unscreened_plasma_energy_over_polarisations_eV": 2.87, "polarisation_of_plasmon_and_onset": "across c", "lowest_plasmon_eV": 12.39, "interband_onset_eV": null, "reflectance_percent": {"450 nm": 38, "550 nm": 49, "633 nm": 53, "650 nm": 54}, "permittivity_at_633_nm": {"ε1": 0.03, "ε2": 21}, "dip_in_reflectance": {"wavelength_nm": 450, "reflectance_percent": 38}, "interband_ε2": {"0.5 eV": 58, "0.75 eV": 30, "1 eV": 25, "1.25 eV": 24, "1.5 eV": 26, "2 eV": 21, "3 eV": 15, "5 eV": 13}, "colour_CIELAB": {"L*": 76, "a*": 1, "b*": 10, "C*": 10}, "sunlight_absorbed_by_an_opaque_piece_percent": 46, "daylight_through_a_10_nm_film_percent": 28, "width_of_hyperbolic_range_eV": 0.0, "absorption_of_a_small_sphere_in_water_um2_per_um3": {"400 to 700 nm": 14, "700 to 1350 nm": 5.2}, "mean_interband_ε2_from_800_to_2500_nm": 29}, "ground_state": {"method": "r²SCAN", "program": "dft", "energy_above_hull_meV_per_atom": 0, "magnetic_order": "none"}, "notes_on_the_results": {"notes": ["The free electrons' plasma energy is 3.43 eV (3.7 across c and 2.9 along c). The plasmon is given for light polarised across c, where the crystal conducts best. That polarisation's ε₁ first rises through zero at 1.17 eV, but with an ε₂ of 22 that is too damped to count as a plasmon. The lowest zero that is sharp, or has little loss, is the plasmon at 12.39 eV.", "Up to 8 eV, the mean ε₂ of the transitions between bands has a local peak of 19 at 3.3 eV. For light polarised across c, the ε₂ of the transitions between bands is already over 1 at 0.3 eV, the lowest energy that is looked at, so no onset is given. A clear window, in which it stays under 1 just above the plasmon, is looked for only where the plasmon lies under 5 eV.", "At 633 nm, by axis, ε is 1.0 + 15i across c and −1.9 + 32i along c. Depending on the polarisation, it reflects 48% across c and 62% along c, a contrast of 14 points.", "Between 0.5 and 5 eV, a small sphere of it in water absorbs with its most prominent peak at 2.62 eV, where its cross-section for each volume is 18 μm² per μm³ and ε is −0.30 + 12i for the polarisation that absorbs most. By 5 eV that cross-section has risen further, to 41. The sphere's plasmon needs ε₁ near −3.5 and a small ε₂.", "From 1.89 eV to 2.63 eV, ε₁ is negative for one polarisation and positive for another, and that is the widest of several such stretches. But to count as hyperbolic it has to be larger in size than ε₂ in both, and no such range is 0.05 eV wide. Within that stretch it comes nearest at 2.34 eV, where ε is 4.0 + 13i across c and −5.1 + 16i along c."]}, "run_times": {"this_property": ["r²SCAN single point with independent-particle optics (5 atoms, 576 k-points, 62 empty bands, k·p interpolation between the k-points): 3.9 min on 4 vCPUs (AMD EPYC)."]}}